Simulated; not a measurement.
{"formula": "BaW2TeO9", "space_group": "P2_1", "property": "point defect", "of": {"defect": "Te vacancy"}, "method": {"name": "r²SCAN supercell at one k-point, searched from several starting structures in PBEsol, corrected for its size, and set against HSE06's band edges", "program": "VASP 6.6.1, with our DFT code for the band edges and the permittivity, and pydefect 0.10.1 for the correction"}, "notes": ["Charges from +4 to −4 were calculated, in a supercell of 104 atoms whose images lie 11.6 Å apart. There, at one mean-value k-point, away from Γ, VASP relaxed 67 defect structures with PBEsol, and then, with r²SCAN, the best at each charge that the defect held. A relaxation stops, often at its first step in the second functional, once it is predicted to gain under 4 meV more in the first or 8 meV in the second, and that gain is counted. One that runs out of steps may have up to 50 meV left. The size correction (after Kumagai and Oba) uses a static permittivity of 13 to 23 by axis.", "The remaining notes are on the crystal's structure and ground state.", "A real form can lie above another if it is made at high pressure or temperature. DFT can also misrank two forms, as r²SCAN puts rutile above anatase, and hcp Co above bcc.", "In a wide-gap oxide of Ti, V, Nb, Ta, Mo or W, the gap in r²SCAN is typically 0 to 15% below the measured edge of absorption, by our tests."], "caution": "Some of these results are doubtful; see the notes after them.", "structure": {"cell": {"a": 5.518, "b": 7.471, "c": 8.914, "beta": 90.38}, "sites": [["Ba", "2a", 0.2339, 0, 0.4372], ["W", "2a", 0.2797, 0.5201, 0.2638], ["W", "2a", 0.2777, 0.6985, 0.8243], ["Te", "2a", 0.1231, 0.2588, 0.9134], ["O", "2a", 0.0117, 0.144, 0.7037], ["O", "2a", 0.0399, 0.4813, 0.8289], ["O", "2a", 0.0494, 0.3413, 0.1254], ["O", "2a", 0.2074, 0.6779, 0.0564], ["O", "2a", 0.2123, 0.7195, 0.6314], ["O", "2a", 0.2692, 0.3719, 0.416], ["O", "2a", 0.4668, 0.9047, 0.8562], ["O", "2a", 0.4826, 0.0463, 0.1712], ["O", "2a", 0.478, 0.6844, 0.3334]], "relaxed_in": "r²SCAN", "starting_structure": "a measured one from the Crystallography Open Database"}, "values": {"host_band_gap_eV": 4.61, "stable_charges": null, "transition_levels": [{"charges": "+2/+1", "above_valence_band_eV": null, "below_conduction_band_eV": null}, {"charges": "+1/0", "above_valence_band_eV": 1.29, "below_conduction_band_eV": 3.32}, {"charges": "0/-2", "above_valence_band_eV": 2.08, "below_conduction_band_eV": 2.53}, {"charges": "-2/-4", "above_valence_band_eV": 2.37, "below_conduction_band_eV": 2.25}], "formation_energy_with_fermi_level_at_valence_band_top_eV": {"+2": null, "+1": 3.41, "0": 4.7, "-1": 7.28, "-2": 8.86, "-3": 11.29, "-4": 13.59}, "formation_energy_with_fermi_level_in_mid_gap_eV": 4.24, "growth_for_these_energies": {"favours_the_defect": "most", "chemical_potentials_from_elements_at_0_K_eV": {"Te": -0.97}, "in_equilibrium_with": ["O₂ gas at 1000 K and 1 bar", "solid TeO₂ from the Materials Project"]}, "opposite_growth": {"chemical_potentials_from_elements_at_0_K_eV": {"Te": 0.0}, "in_equilibrium_with": ["elemental Te"], "adds_to_formation_energy_eV": 0.97}, "unpaired_electrons": {"+2": 0, "+1": 1, "0": 2, "-2": 0, "-4": 0}, "capture_of_a_carrier": {"charge_before": -3, "captures": "electron", "zero_phonon_line_eV": 2.32, "relaxation_energy_eV": 1.54, "mean_phonon_energy_meV": 52, "huang_rhys_factor": 29.9, "classical_barrier_to_nonradiative_capture_eV": 0.1, "emission_peak_if_radiative_eV": 0.78, "emission_width_at_300_K_eV": 0.76}}, "ground_state": {"method": "r²SCAN", "program": "our DFT code", "energy_above_hull_meV_per_atom": 8, "magnetic_order": "none"}, "notes_on_the_results": {"notes": ["Aligned by the mean electrostatic potential, HSE06's valence-band top lies 0.60 eV below r²SCAN's, and its conduction-band bottom 0.42 eV above r²SCAN's, whose gap is 3.59 eV with the supercell's settings. These values leave out spin–orbit coupling, which narrows the ground state's gap by 0.08 eV. Unless it is said below, a deep level stays put while those edges move, so its depth changes by that edge's shift.", "The level (0/−2) takes more than one electron at once (negative U), and there the charge −1 lies 0.50 eV higher. The level (−2/−4) takes more than one electron at once, but there the charge −3 lies 0.07 eV higher, so near that a negative U isn't shown.", "At a charge of −4, its 4 nearest O (at first 1.88 to 2.14 Å away) move about 0.2 Å outwards. At a charge of −2, its 4 nearest O (at first 1.88 to 2.14 Å away) move by 0.1 to 0.7 Å outwards, and two O have formed a bond of 1.52 Å. At a charge of 0, with two unpaired electrons and 95% of the atoms' spin on two O, one O atom nearby moves 2.0 Å towards the site, and then has 2 W at 1.80 to 2.18 Å, while 2 other O atoms move 1.2 to 2.0 Å, and two O have formed a bond of 1.22 Å. At a charge of +1, with one unpaired electron and 83% of the atoms' spin on two O, one O atom nearby moves 2.7 Å, into the empty site, and then has 2 O at 1.33 to 1.39 Å, while 2 other O atoms move 2.1 to 2.5 Å. At a charge of +3, with one unpaired electron and 86% of the atoms' spin on two O, one O atom nearby moves 3.4 Å, into the empty site, and then has 1 O at 1.35 Å, while one other O atom moves 2.1 Å towards the site, and 4 atoms have between them formed 2 O–O bonds of 1.25 to 1.35 Å.", "At a charge of +4 it or the atoms near it can rearrange, but the best such structure that was found misses being stable by 0.37 eV where it comes nearest: one O atom nearby moves 2.5 Å towards the site, and then has 1 O at 1.25 Å, while 3 other O atoms move 1.9 to 2.3 Å, and 4 atoms have between them formed 2 O–O bonds of 1.24 Å.", "At a charge of −3 the defect can capture an electron from the conduction-band bottom, which frees 2.32 eV. The atoms then move, by 6.0 amu^½ Å in mass-weighted distance, and give 1.54 eV to phonons, so the emission peaks at 0.78 eV. Of that relaxation, 0.25 eV is the correction for the cell's size, mostly for the ions' polarisation beyond it. The motion and its forces are only those within the cell. By the forces that set off that motion, the phonons' mean energy is 52 meV, and so the Huang–Rhys factor is 30. That makes the band 0.66 eV wide at half its height in the cold, and 0.76 eV at 300 K. The two states' parabolas cross 0.10 eV up, which is the classical barrier to capture without light. Any error in HSE06's gap passes into these energies. This capture is at the level (−3/−4), 2.30 eV above the valence-band top and 2.32 eV below the conduction-band bottom. That isn't among the levels above, since the state at a charge of −3 misses being stable by 0.07 eV where it comes nearest. In that state, with one unpaired electron and 88% of the atoms' spin on two O, its 4 nearest O (at first 1.88 to 2.14 Å away) move by 0.1 to 0.4 Å outwards. Stiff modes rule the phonons' mean energy, so the Huang–Rhys factor is a lower bound. The electron is taken from its band's edge, though by this method it first traps itself in this crystal, by 0.67 eV, which would lower the zero-phonon line by as much. In our tests in GaN, this method's emission peaks were 0.15 to 0.9 eV too low.", "At a charge of 0 at least one starting structure didn't settle, or rearranged the whole cell, and is left out. At a charge of −2 or above, the vacancy's holes can bond the anions around it in many ways. So further starting structures brought those anions together, or moved one towards the empty site. The most promising new structures, if any, were also relaxed in r²SCAN, and count where it finds them clearly lower. A still lower one isn't ruled out.", "At a charge of +3, but for the move of the valence-band top to HSE06's, holes are bound hardly more deeply than in the perfect crystal, if at all, and may lie on the host. So that charge isn't counted. The closed shell at a charge of +2 came out unstable beside a stable open one, from whose structure it wasn't started. So a lower form or spin of it may have been missed, and its energy and levels aren't settled. Whether a charge more positive than +2 is stable isn't known, since that turns on an energy that this method can't give.", "These numbers aren't settled, and are only for information. The charges that came out stable are +3, +1, 0, −2 and −4. With the Fermi level at the valence-band top, the formation energy came out at 1.61 eV at a charge of +4, 1.23 eV at +3 and 2.72 eV at +2. Counted from the valence-band top, the runs put the level (+3/+1) at 1.09 eV.", "O₂ is taken as no richer than at 1000 K and 1 bar, and all else is at 0 K. With the Fermi level less than 1.21 eV below the conduction-band bottom its energy is below zero, so it would form until it had pushed the Fermi level back.", "The size correction reaches 2.4 eV, so the energy at a charge of −3 and −4 is less sure. Its structure at a charge of +2 isn't described here, and may differ by bonds that are broken or made. Each charge's spin was chosen at a k-point that splits degenerate levels, and in PBEsol unless another came close there, so a higher one may be the true one. Only the nearest neighbours are listed, so longer bonds may be left out. In such a compound of W, HSE06's gap may be too wide as well as too narrow, and the levels' depths err with it. The edges' error also passes into the formation energies of charged states, and of those with a shallow or localised carrier.", "The remaining notes are on the crystal's structure and ground state.", "The crystal lies 8 meV per atom above another structure of this formula, in space group Pnma."], "on_the_method": {"known_error": "This sort of defect wasn't checked systematically, but donors' levels deeper than 0.1 eV were 0.4 eV from measured ones on average, and anion vacancies' 0.6 eV; formation energies were 0.5 eV off for Schottky and Frenkel pairs, nearly all in halides, and a like calculation of neutral oxygen vacancies was 0.8 eV off."}}, "run_times": {"this_property": ["Our DFT code, HSE06 single point with band energies (26 atoms, 16 k-points, bands at 5 k-points): 3.2 min on 16 vCPUs (AMD EPYC).", "Our DFT code, r²SCAN single point with band energies (26 atoms, 48 k-points, bands at 4 k-points): 15 s on 16 vCPUs (AMD EPYC).", "Our DFT code, r²SCAN DFPT Γ-point phonons, permittivity and Born charges with their ground state (26 atoms, 24 k-points, further k-points of its own for the field's response): 88 s on 16 vCPUs (AMD EPYC).", "pydefect, finite-size charge corrections, 66 runs: 2 to 4 s each on 4 vCPUs, summing to 2.7 min.", "Its runs, timed or not, include those on the perfect crystal, and any on an element, but not those behind its hull of competing phases."]}}